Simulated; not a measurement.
{"formula": "BaAg2CuF6", "space_group": "P2_1/c", "property": "relaxed structure and formation energy", "method": {"name": "r²SCAN", "program": "dft", "known_error": "On oxides and halides in our tests, it missed measured formation enthalpies by 0.07 eV per atom and volumes by 1% on average. Its competing phases and elements may have used any of our builds. Put on one zero, their energies agreed within 0.13 meV per atom in nine of ten, but about one magnetic run in fifty ended in another state."}, "notes": ["The hull is built from a list of measured and predicted phases of these elements, in the same method. Most of those were relaxed by a learned potential and then loosely by DFT, which in a few left the potential's cell as it was.", "In our tests the cohesive energies of 22 transition metals missed by 0.4 eV per atom on average, and a compound carries its elements' errors in proportion.", "A label such as F1 counts that element's sites, in the structure's order.", "The formation energy is relative to fcc Ag, bcc Ba, fcc Cu and F₂ molecules.", "Our list of phases has no other structure of this formula, so none was compared.", "r²SCAN can choose the wrong magnetic order, or give one to a crystal that really has none."], "caution": "Some of these results are doubtful; see the notes after them.", "values": {"formation_energy_eV_per_atom": -2.209, "energy_above_hull_meV_per_atom": 81, "cohesive_energy_eV_per_atom": 3.9, "band_gap_eV": 1.48, "gap_is_direct": false, "least_direct_gap_eV": 1.56, "density_g_per_cm3": 5.65, "volume_Å3_per_atom": 15.6, "magnetic_order": "ferromagnetic", "kind_of_order_is_decided_in_this_method": false, "net_moment_μB_per_formula_unit": 1.0, "dimensions_of_bonding": 3, "is_polar": false, "nearest_neighbours_Å": {"Cu–F": 1.89, "Ag–F": 2.34, "Ba–F": 2.56}, "neighbours": {"Ag": "6 F at 2.34 to 2.60 Å [distorted AgF₆ trigonal prism]", "Ba": "6 F (2 at 2.56, 2 at 2.62 and 2 at 2.66 Å) [BaF₆ octahedron, angles 78 to 102°; 2 more F at 3.46 Å]", "Cu": "6 F (2 at 1.89, 2 at 1.92 and 2 at 2.44 Å) [CuF₆ octahedron, uneven bonds, angles 82 to 98°]", "F1": "2 Ag at 2.34 and 2.38 Å, 1 Cu at 2.44 Å and 1 Ba at 2.62 Å", "F2": "1 Cu at 1.89 Å, 2 Ag at 2.43 and 2.60 Å and 1 Ba at 2.56 Å", "F3": "1 Cu at 1.92 Å, 2 Ag at 2.39 and 2.59 Å and 1 Ba at 2.66 Å"}, "shortest_distances_of_other_pairs_Å": {"Ag–Cu": 3.41, "Ag–Ba": 3.53}, "lowest_mixture_of_other_formulas": [{"formula": "Ba2CuF6", "space_group": "Cmce", "share_of_atoms": 0.45, "formation_energy_eV_per_atom": -3.434, "structure_is_from": "the Materials Project"}, {"formula": "Ag2CuF4", "space_group": "P2_1/c", "share_of_atoms": 0.35, "formation_energy_eV_per_atom": -1.465, "structure_is_from": "our own calculations"}, {"formula": "AgF", "space_group": "P6_3/mmc", "share_of_atoms": 0.2, "formation_energy_eV_per_atom": -1.159, "structure_is_from": "our own calculations"}], "energy_above_that_mixture_meV_per_atom": 81}, "structure": {"cell": {"a": 6.012, "b": 5.912, "c": 9.976, "beta": 118.35}, "sites": [["Ag", "4e", 0.2866, 0.044, 0.7638], ["Ba", "2a", 0, 0, 0], ["Cu", "2d", 0.5, 0, 0.5], ["F", "4e", 0.1071, 0.1115, 0.278], ["F", "4e", 0.3354, 0.6885, 0.0787], ["F", "4e", 0.4197, 0.242, 0.0867]], "relaxed_in": "r²SCAN", "before_relaxation": {"source": "a calculated one from the Alexandria database", "space_group": "P2_1/c", "cell": {"a": 6.078, "b": 6.012, "c": 10.328, "beta": 117.97}, "sites": [["Ag", "4e", 0.2851, 0.0403, 0.7615], ["Ba", "2a", 0, 0, 0], ["Cu", "2d", 0.5, 0, 0.5], ["F", "4e", 0.0993, 0.12, 0.2672], ["F", "4e", 0.3342, 0.6856, 0.0792], ["F", "4e", 0.4187, 0.2415, 0.0833]]}}, "notes_on_the_results": {"notes": ["DFT reaches this structure both by itself and after a learned potential has taken the relaxation's first steps. No distortion of lower symmetry was looked for, except any that an order of spins or orbitals brings, so the crystal may be unstable against one.", "Another state ties with parallel spins, which are shown by convention.", "The lowest orders that were compared lie within 1 meV per magnetic atom of each other, so in this method the crystal would order only below about 10 K, if at all, unless other pairs of spins couple more strongly.", "Through its 6 F, Ag shares edges with 2 Ag, 2 Ba and 2 Cu, and corners with 2 Ag (Ag–F–Ag 141°), 2 Ba and 2 Cu. Through its 6 F, Ba shares edges with 4 Ag, and corners with 4 Ag and 6 Cu. Through its 6 F, Cu shares edges with 4 Ag, and corners with 4 Ag and 6 Ba.", "The AgF in the mixture lies 20 meV per atom below a measured form, which is in space group Fm-3m (COD 9008598).", "The magnetic order is undecided, since the lowest states are too close to rank with confidence.", "The gap depends on the order: in r²SCAN and on the same k-points, another state, with opposed spins and no net moment, has a gap that is 0.08 eV wider.", "The band gap runs from the top of the valence bands at the zone-boundary point k = (0.5, 0, 0) in the majority spin to the bottom of the conduction bands at the zone-boundary point k = (0.5, 0.5, −0.5) in the other. The least direct gap within one spin lies at Γ. Here k is in the reciprocal axes of the conventional cell.", "Without a U, the gap in r²SCAN of a compound with moments on an open d shell can be several times too narrow."]}, "run_times": {"relaxation_and_ground_state": ["The learned potential PET-MAD, first guess at the structure, which DFT may not use (20 atoms): 14 s on 4 vCPUs (AMD EPYC).", "r²SCAN single point, 8 runs (20 atoms): from 12 s (36 k-points, light settings) to 27 s (32 k-points, spin-polarised, light settings) on 4 vCPUs (AMD EPYC), summing to 2.9 min.", "r²SCAN single point, 10 runs (spin-polarised): from 11 s (20 atoms, 36 k-points, light settings) to 43 s (40 atoms, 72 k-points) on 16 vCPUs (AMD EPYC), summing to 4.2 min.", "r²SCAN relaxation, 3 runs (20 atoms, spin-polarised): from 15 s (24 k-points, 5 steps) to 73 s (72 k-points, 14 steps) on 16 vCPUs (AMD EPYC), summing to 1.7 min.", "r²SCAN single point with band energies, 3 runs (20 atoms, 144 k-points, spin-polarised): from 26 s (bands at 37 k-points) to 42 s (bands at 92 k-points) on 16 vCPUs (AMD EPYC), summing to 95 s.", "Together these used 2.2 vCPU-hours."]}}